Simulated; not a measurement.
{"material": "amorphous Ga₀.₈Sc₀.₂O₁.₅ on 4H-SiC", "family": "amorphous insulators on GaN and silicon carbide", "design": {"channel": "4H-SiC", "host": "Ga", "guest": "Sc", "share": 0.2, "nitrogen": 0}, "what": "one cell of amorphous Ga₀.₈Sc₀.₂O₁.₅", "formula": "Ga40Sc10O75", "method": "Quenched from the melt with the learned potential PET-MAD, which also gave the vibrations, and relaxed with its cell in r²SCAN (our DFT code). The gap with vibrations is from one snapshot, so its difference from the gap at rest is noisy. A gap is at Γ. It passes over one filled level for every 20 anions, and up to as many empty ones that are spread over fewer than ten atoms. The optical permittivity is from r²SCAN in VASP.", "check_against_measurements": {"summary": "Barriers for holes were compared with 18 photoemission values from three groups, mostly of simple oxides on GaN. A change of insulator within one group's values was 0.63 eV off, against 1.03 eV for predicting no change, but among the metal oxides alone it was hardly better than predicting no change. Barriers for electrons failed the same check (1.6 eV off, no better than no change), and oxynitrides, the interface's own dipole and the other properties are unchecked.", "properties": {"barrier for holes": {"bar": "missed, with an error in a change of 0.63 eV, where 0.5 was allowed and predicting no change gives 1.03", "least_change_taken_as_resolved": "0.65 eV"}}, "failed": {"barrier for electrons": "an error in a change of 1.63 eV, against a bar of 0.50 and 1.60 for predicting no change"}}, "known_limit": "Against 12 measured cases on GaN and SiC, ten of this method's conduction edges were within about 0.8 eV, as often high as low. MgO's was about 3 eV too low, and that of an oxide of Al and Ti 1.5 eV too high. So a change in the barrier for electrons between insulators was no better than predicting none.", "caveats": ["By our own rule, a cell is partly crystallised if its cations' strongest Bragg peak is over half a perfect crystal's. Glassy ones have 0.15 to 0.4 of it, and some lie between.", "The hybrid's gaps of these glasses can miss those of real films by about 2 eV either way. Silica's is 9.9 eV against a measured 8.9 (Afanas'ev and Stesmans, 2000), and MgO's barriers on GaN are 2.3 eV for holes and 0.1 for electrons, against a measured 1.2 and 2.8 (Supardan and colleagues, 2019)."], "quench_ps": 14.7, "partly_crystallised": false, "density_g_cm3": 4.547, "optical_permittivity_zz": 3.427, "gap_ev": {"r2scan": 3.043, "hse06": 4.159, "dielectric_dependent_pbe0": 5.308, "dielectric_dependent_pbe0_with_vibrations": 5.241}, "cations": {"Ga": {"anions_around": 4.375, "median_bond_angstrom": 1.879}, "Sc": {"anions_around": 5.5, "median_bond_angstrom": 2.1}}, "largest_force_left_ev_angstrom": 0.011, "structure_from_learned_potential": {"lattice_angstrom": [[11.742, 0.0, 0.0], [0.0, 11.742, 0.0], [0.0, 0.0, 11.742]], "sites_fractional": [["O", 0.8013, 0.9634, 0.2669], ["O", 0.5107, 0.5161, 0.3098], ["O", 0.0908, 0.977, 0.6138], ["O", 0.0438, 0.8828, 0.3814], ["Ga", 0.4908, 0.386, 0.4002], ["Sc", 0.3564, 0.8253, 0.8453], ["Ga", 0.2444, 0.5302, 0.8498], ["Ga", 0.7249, 0.6106, 0.9778], ["O", 0.4969, 0.1479, 0.1354], ["O", 0.0633, 0.6831, 0.999], ["Ga", 0.2051, 0.3967, 0.4308], ["Sc", 0.2399, 0.6821, 0.0449], ["Sc", 0.5408, 0.0254, 0.5084], ["O", 0.0978, 0.5557, 0.7818], ["O", 0.4023, 0.3749, 0.1114], ["O", 0.0461, 0.358, 0.6692], ["O", 0.6516, 0.8979, 0.5634], ["Ga", 0.6006, 0.8872, 0.7153], ["Ga", 0.8173, 0.5976, 0.7044], ["Ga", 0.124, 0.002, 0.2779], ["O", 0.1288, 0.2886, 0.9269], ["Ga", 0.68, 0.4284, 0.8028], ["Ga", 0.5684, 0.1759, 0.2787], ["Ga", 0.6343, 0.12, 0.0633], ["O", 0.8091, 0.5063, 0.3252], ["Ga", 0.8293, 0.2175, 0.9382], ["Ga", 0.1584, 0.3093, 0.7741], ["Ga", 0.3514, 0.907, 0.3193], ["O", 0.8707, 0.982, 0.7472], ["O", 0.6468, 0.6643, 0.4921], ["O", 0.6584, 0.5666, 0.7184], ["O", 0.2783, 0.8428, 0.0021], ["O", 0.8442, 0.3338, 0.036], ["Ga", 0.9299, 0.7269, 0.0711], ["O", 0.6086, 0.7214, 0.0208], ["Sc", 0.3194, 0.0896, 0.7054], ["O", 0.8616, 0.0962, 0.0359], ["O", 0.6935, 0.8458, 0.833], ["Ga", 0.3727, 0.9562, 0.0535], ["Sc", 0.0145, 0.0822, 0.7399], ["O", 0.3894, 0.105, 0.5424], ["O", 0.8114, 0.7501, 0.6633], ["O", 0.854, 0.9268, 0.4949], ["Ga", 0.6492, 0.9275, 0.243], ["Ga", 0.1486, 0.8502, 0.6811], ["Ga", 0.1121, 0.5246, 0.2628], ["Ga", 0.1527, 0.1378, 0.0223], ["O", 0.6176, 0.2969, 0.3644], ["Ga", 0.7585, 0.7866, 0.5224], ["O", 0.3965, 0.6364, 0.1308], ["O", 0.1728, 0.1683, 0.7194], ["O", 0.1915, 0.2524, 0.1354], ["O", 0.5614, 0.0232, 0.3367], ["O", 0.6705, 0.1415, 0.5202], ["O", 0.307, 0.6668, 0.8667], ["O", 0.9344, 0.1318, 0.5745], ["O", 0.4179, 0.8616, 0.4539], ["O", 0.2545, 0.4609, 0.2944], ["Ga", 0.3082, 0.1709, 0.4226], ["O", 0.4643, 0.8166, 0.7005], ["Ga", 0.8892, 0.3233, 0.6853], ["Ga", 0.5762, 0.1754, 0.7901], ["Ga", 0.357, 0.2316, 0.1467], ["O", 0.036, 0.4471, 0.1489], ["O", 0.2147, 0.8653, 0.2501], ["O", 0.8995, 0.2713, 0.2819], ["O", 0.8537, 0.66, 0.8568], ["Ga", 0.3913, 0.4952, 0.203], ["O", 0.8368, 0.448, 0.7639], ["O", 0.6522, 0.2974, 0.7252], ["O", 0.0697, 0.0543, 0.9108], ["O", 0.1715, 0.245, 0.4455], ["O", 0.6216, 0.7681, 0.2549], ["O", 0.6701, 0.1724, 0.9229], ["Ga", 0.6874, 0.2977, 0.5116], ["O", 0.8236, 0.6148, 0.0976], ["O", 0.929, 0.567, 0.5805], ["O", 0.2239, 0.5038, 0.0003], ["Ga", 0.1024, 0.759, 0.2838], ["Ga", 0.997, 0.9987, 0.4925], ["O", 0.026, 0.7963, 0.7678], ["O", 0.0422, 0.6324, 0.3606], ["Ga", 0.0183, 0.6676, 0.8546], ["O", 0.897, 0.2117, 0.7961], ["O", 0.7074, 0.1633, 0.1944], ["O", 0.2306, 0.7463, 0.6048], ["O", 0.1918, 0.5114, 0.545], ["Sc", 0.8711, 0.4074, 0.178], ["Ga", 0.1471, 0.3813, 0.0557], ["Ga", 0.3795, 0.7644, 0.574], ["O", 0.4773, 0.9216, 0.9325], ["Ga", 0.9683, 0.9844, 0.0082], ["Ga", 0.0652, 0.5115, 0.6332], ["Ga", 0.9263, 0.5456, 0.4217], ["Ga", 0.6215, 0.8684, 0.9672], ["O", 0.5854, 0.4208, 0.5314], ["O", 0.0565, 0.0426, 0.1363], ["O", 0.9713, 0.8032, 0.198], ["Sc", 0.9827, 0.2541, 0.4316], ["Ga", 0.5783, 0.5654, 0.5875], ["O", 0.6505, 0.9621, 0.0862], ["O", 0.2709, 0.048, 0.3306], ["Ga", 0.8586, 0.8344, 0.8002], ["O", 0.4259, 0.6048, 0.5957], ["O", 0.6084, 0.0444, 0.7052], ["O", 0.1752, 0.6512, 0.1952], ["O", 0.2843, 0.4163, 0.7497], ["O", 0.44, 0.8851, 0.1824], ["Ga", 0.3316, 0.4811, 0.6098], ["Sc", 0.7817, 0.0409, 0.6082], ["O", 0.0101, 0.0913, 0.3581], ["O", 0.3019, 0.0928, 0.0538], ["O", 0.0379, 0.4215, 0.3999], ["Ga", 0.8914, 0.8542, 0.3301], ["O", 0.8192, 0.7282, 0.3877], ["O", 0.8952, 0.852, 0.9701], ["Ga", 0.5087, 0.7381, 0.1486], ["Sc", 0.6798, 0.6198, 0.3328], ["Sc", 0.8734, 0.1192, 0.2127], ["O", 0.4066, 0.2423, 0.3171], ["O", 0.4244, 0.1683, 0.8008], ["O", 0.2624, 0.9338, 0.7597], ["O", 0.8391, 0.3312, 0.535], ["O", 0.6522, 0.4832, 0.9416], ["O", 0.3613, 0.3775, 0.4953]]}, "structure_after_r2scan": {"lattice_angstrom": [[11.498, -0.17, 0.12], [-0.17, 12.017, -0.031], [0.12, -0.031, 11.736]], "sites_fractional": [["O", 0.7989, 0.9632, 0.2632], ["O", 0.5209, 0.5028, 0.2962], ["O", 0.0956, 0.9795, 0.6122], ["O", 0.0459, 0.8833, 0.382], ["Ga", 0.4993, 0.3875, 0.4004], ["Sc", 0.3511, 0.8262, 0.8416], ["Ga", 0.244, 0.5349, 0.8456], ["Ga", 0.7167, 0.6139, 0.976], ["O", 0.5026, 0.1675, 0.1335], ["O", 0.0553, 0.6855, 0.0008], ["Ga", 0.2054, 0.3954, 0.4323], ["Sc", 0.237, 0.6781, 0.0413], ["Sc", 0.5366, 0.0189, 0.5028], ["O", 0.098, 0.5658, 0.7798], ["O", 0.3549, 0.3741, 0.1097], ["O", 0.051, 0.3623, 0.6816], ["O", 0.6493, 0.8989, 0.5643], ["Ga", 0.5971, 0.8914, 0.7174], ["Ga", 0.8167, 0.5983, 0.7043], ["Ga", 0.124, 0.9988, 0.2727], ["O", 0.1543, 0.2839, 0.9348], ["Ga", 0.673, 0.4299, 0.7998], ["Ga", 0.5697, 0.177, 0.2807], ["Ga", 0.6401, 0.1225, 0.0637], ["O", 0.818, 0.5068, 0.3214], ["Ga", 0.835, 0.2232, 0.942], ["Ga", 0.1662, 0.3092, 0.7806], ["Ga", 0.3512, 0.9095, 0.3178], ["O", 0.8721, 0.9804, 0.745], ["O", 0.6474, 0.6651, 0.4812], ["O", 0.6555, 0.5643, 0.7147], ["O", 0.2723, 0.8377, 0.0], ["O", 0.85, 0.335, 0.042], ["Ga", 0.9215, 0.7355, 0.072], ["O", 0.6019, 0.7256, 0.0153], ["Sc", 0.316, 0.0885, 0.704], ["O", 0.8604, 0.1001, 0.0339], ["O", 0.6916, 0.8442, 0.8288], ["Ga", 0.368, 0.9488, 0.0518], ["Sc", 0.0149, 0.0856, 0.7382], ["O", 0.3885, 0.1032, 0.54], ["O", 0.8126, 0.7474, 0.6585], ["O", 0.8529, 0.9281, 0.4927], ["Ga", 0.6435, 0.9285, 0.2371], ["Ga", 0.146, 0.8536, 0.6783], ["Ga", 0.1195, 0.5298, 0.2637], ["Ga", 0.155, 0.1358, 0.021], ["O", 0.6169, 0.2877, 0.3781], ["Ga", 0.7561, 0.7875, 0.5207], ["O", 0.3972, 0.6299, 0.1301], ["O", 0.1738, 0.174, 0.7164], ["O", 0.1845, 0.2346, 0.145], ["O", 0.5532, 0.0235, 0.3312], ["O", 0.6671, 0.136, 0.5243], ["O", 0.311, 0.6686, 0.8634], ["O", 0.9376, 0.1284, 0.5747], ["O", 0.4157, 0.8622, 0.4513], ["O", 0.2602, 0.4712, 0.3037], ["Ga", 0.3061, 0.1689, 0.4235], ["O", 0.4599, 0.8186, 0.6961], ["Ga", 0.8906, 0.3267, 0.6923], ["Ga", 0.5777, 0.1735, 0.793], ["Ga", 0.3518, 0.2218, 0.1542], ["O", 0.056, 0.4357, 0.1572], ["O", 0.2151, 0.867, 0.2449], ["O", 0.9034, 0.2631, 0.2863], ["O", 0.8472, 0.66, 0.8564], ["Ga", 0.3923, 0.4933, 0.2025], ["O", 0.8336, 0.4493, 0.7663], ["O", 0.6462, 0.2983, 0.7191], ["O", 0.0694, 0.0573, 0.9086], ["O", 0.1713, 0.2454, 0.4473], ["O", 0.621, 0.7717, 0.2514], ["O", 0.6713, 0.1823, 0.9241], ["Ga", 0.68, 0.2923, 0.5311], ["O", 0.8044, 0.6318, 0.1037], ["O", 0.929, 0.5617, 0.5831], ["O", 0.2153, 0.5093, 0.994], ["Ga", 0.1002, 0.7592, 0.285], ["Ga", 0.0008, 0.9987, 0.4921], ["O", 0.0229, 0.7979, 0.77], ["O", 0.0454, 0.6296, 0.3641], ["Ga", 0.0152, 0.6705, 0.8556], ["O", 0.8998, 0.2136, 0.7975], ["O", 0.711, 0.1596, 0.198], ["O", 0.2261, 0.7481, 0.6052], ["O", 0.1945, 0.5101, 0.5451], ["Sc", 0.8869, 0.3959, 0.1876], ["Ga", 0.1843, 0.375, 0.0675], ["Ga", 0.3786, 0.7622, 0.5701], ["O", 0.4759, 0.9211, 0.9278], ["Ga", 0.9622, 0.9866, 0.0043], ["Ga", 0.0669, 0.5105, 0.637], ["Ga", 0.9318, 0.5351, 0.426], ["Ga", 0.6207, 0.8701, 0.9649], ["O", 0.5901, 0.4255, 0.5311], ["O", 0.0489, 0.0356, 0.1354], ["O", 0.9712, 0.8036, 0.1997], ["Sc", 0.9823, 0.2479, 0.4358], ["Ga", 0.5814, 0.5689, 0.5806], ["O", 0.6478, 0.9672, 0.0814], ["O", 0.271, 0.0462, 0.332], ["Ga", 0.8574, 0.8346, 0.7946], ["O", 0.4264, 0.6084, 0.5895], ["O", 0.6157, 0.0436, 0.7157], ["O", 0.1767, 0.6565, 0.1956], ["O", 0.289, 0.4214, 0.7494], ["O", 0.441, 0.8823, 0.1785], ["Ga", 0.3354, 0.4815, 0.607], ["Sc", 0.7802, 0.0399, 0.6087], ["O", 0.0117, 0.0877, 0.3573], ["O", 0.3028, 0.0837, 0.0577], ["O", 0.037, 0.4155, 0.4077], ["Ga", 0.8906, 0.8621, 0.3291], ["O", 0.8213, 0.7347, 0.3835], ["O", 0.8877, 0.8549, 0.9701], ["Ga", 0.5063, 0.7374, 0.1477], ["Sc", 0.6979, 0.6281, 0.3174], ["Sc", 0.8794, 0.1151, 0.2133], ["O", 0.4034, 0.2411, 0.3142], ["O", 0.4225, 0.1655, 0.8004], ["O", 0.2588, 0.9359, 0.7608], ["O", 0.8392, 0.3232, 0.5436], ["O", 0.6437, 0.4862, 0.9389], ["O", 0.3644, 0.3781, 0.4944]]}, "run_times": ["r²SCAN and HSE06 on the channel's crystal in our DFT code (8 atoms): 8 s on 16 vCPUs (Intel Xeon).", "melt, quench and vibrations of the glass with PET-MAD, 6 runs (125 atoms): 1,047 to 1,181 s each on 4 vCPUs (Intel Xeon).", "r²SCAN relaxation of the glass in our DFT code, 6 runs (125 atoms): 151 to 430 s each on 16 vCPUs (AMD EPYC, Intel Xeon).", "levels of the glass in our DFT code, once with HSE06 and twice with dielectric-dependent PBE0, 6 runs (125 atoms): 502 to 1,189 s each on 16 vCPUs (AMD EPYC, Intel Xeon).", "melt and quench of the insulator on the channel with PET-MAD, 10 runs (290 atoms): 743 to 1,878 s each on 16 vCPUs (AMD EPYC, Intel Xeon).", "r²SCAN relaxation of the stack in our DFT code, 10 runs (386 atoms): 214 to 629 s each on 16 vCPUs (AMD EPYC, Intel Xeon)."]}